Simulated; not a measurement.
{"material": "amorphous SrTiO₃", "defect": "Ta in place of Ti", "method": "These results are calculated by density functional theory, in the hybrid HSE06 unless a key names another functional. The film is modelled by 6 periodic cells, with no surface, which were chosen from 8 for a low energy and a wide gap. First the learned potential PET-MAD-S 1.6 quenched them from the melt at about 60 K/ps, with springs to keep hot anions from pairing. r²SCAN then aged each by keeping whichever of over 100 local disturbances lowered it, and r²SCAN+rVV10 relaxed it to zero stress. Plain r²SCAN then relaxed its atoms once more. Each site is a random Ti atom of a cell. The film only relaxes about the defect, and isn't melted or annealed with it, so an impurity that was there during growth may be bonded otherwise. Our plane-wave PAW DFT code relaxed each charge at fixed volume and spin, first in r²SCAN (500 eV) from distorted starts and from the neighbouring charges' structures, and then in HSE06 (450 eV) from the best of those, at Γ. Spin–orbit coupling and zero-point motion are left out. Charged cells have Kumagai and Oba's correction, and vertical levels that of Gake et al., both in our own code, with the film's dielectric constants from perturbation theory in r²SCAN, at Γ in one to three of its cells.", "known_error": "In our tests, mostly on vacancies, H and main-group guests in oxides and nitrides, a site's thermodynamic level in HSE06 moved by 0.05 eV in VASP at the same structures (root mean square), by 0.2 in a cell four times as large, and by 0.2 with 60% more starts, which moved a mean of six sites by 0.1. Most hardly moved, and a few by 1 eV or more. Those starts moved HSE06's vertical levels by 0.4 eV, and formation energies in both HSE06 and r²SCAN by 0.2, apart from two sites in Si₃N₄. Where we compared them, HSE06's gaps of such cells lay from about 1.5 eV under measured ones (SiO₂ and AlN) to about 1 over (Nb₂O₅), so whether a level near an edge is in a real film's gap isn't settled.", "check_against_measurements": "In HSE06, eleven vertical levels in amorphous oxides were 0.9 eV from measured absorption, photoemission and detrapping energies (root mean square), which misses our bar of 0.6, though an absorption also has the attraction that these leave out. The error in a change was 1.2 eV, against 2.1 for predicting none. HSE06's thermodynamic levels in two silicate glasses failed against redox potentials in melts: under 80% of pairs were in order, and changes were worse than predicting none. A melt compensates each charge and these cells don't, and the errors follow the defect's charge, by about 1 eV for each unit.", "definitions": "A level is the Fermi level at which two relaxed charges are equal in energy, whatever barrier lies between them. A vertical level keeps the atoms of its first charge, and has no attraction between electron and hole. Each method's edges are its own highest filled and lowest empty levels of the same cell with nothing added. They can be tail states, and they and the film's own traps can lie on the miscoordinated atoms that a fast quench leaves. U is the level at which a charge gains an electron less that at which it loses one. It is given only at sites where every carrier is on or beside the defect, and the spin on the Ta changes in both steps with no bond between anions made or broken, so its mean needn't be the difference of the mean levels. A carrier counts as spread if under about half of it lies in a sphere of 15 atoms' volume. So small a cell can't hold a shallow, hydrogen-like state. A state with no unpaired electron is spin-restricted. Each method has its own state of each charge, which is the lowest that it found, except that one with a spread carrier has to be 0.7 eV lower to count, and one with a carrier trapped elsewhere 0.5 eV. Charges that weren't tried can be lower, as the film itself can trap further carriers. A bond is any contact within 0.45 Å of the covalent radii's sum that no third atom bridges at over 80°. Formation energies have the Fermi level at the method's own valence edge, and exchange atoms with bcc Ta and ω-Ti. They leave out what the glass itself gained, where undoing the defect shows a gain. If the Ta held all the change, its formal valence would be the charge plus 4. An atom's spin or share is that in its Voronoi cell.", "charges_tried": ["+1", "0", "−1"], "site": "2 of 6", "place_angstrom": [-0.35, 4.73, 4.76], "bonds_of_the_Ti_that_was_there_in_r2scan": "O at 1.74, O at 1.83, O at 1.93, O at 1.97, O at 2.08 Å", "the_host_cells_atoms_by_number_of_bonds_in_r2scan": {"O": {"3": 7, "4": 38, "5": 17, "6": 1}, "Sr": {"6": 3, "7": 11, "8": 7}, "Ti": {"5": 13, "6": 8}}, "structure_before_relaxing_made_from_the_r2scan_host": {"lattice_angstrom": [[11.534, 0.091, -0.098], [0.096, 11.229, 0.126], [-0.103, 0.135, 11.488]], "positions_angstrom": {"O1": [8.38, 7.95, 10.13], "O2": [4.61, 2.37, 6.83], "O3": [7.2, 2.28, 3.67], "O4": [6.76, 10.89, 2.74], "O5": [7.69, 5.24, 9.97], "O6": [11.36, -0.36, 6.58], "O7": [10.7, 9.31, 10.95], "O8": [5.67, 4.85, 3.62], "O9": [4.94, 5.02, 6.46], "O10": [11.54, 4.86, 2.62], "O11": [4.14, 9.87, 1.78], "O12": [8.51, 5.2, 7.33], "O13": [3.15, 4.48, 2.19], "O14": [4.56, 5.57, 9.33], "O15": [10.23, 6.51, 8.68], "O16": [1.41, 1.75, 7.36], "O17": [5.02, 7.64, 6.05], "O18": [3.76, 7.0, 0.78], "O19": [5.46, 4.65, 0.82], "O20": [0.33, 8.1, 3.6], "O21": [6.53, 7.17, 8.21], "O22": [9.81, 6.85, 0.97], "O23": [11.4, 7.83, 6.53], "O24": [1.62, 9.09, 1.48], "O25": [8.96, 10.91, 8.82], "O26": [3.19, 9.41, 5.49], "O27": [11.47, 4.99, 6.57], "O28": [7.62, 8.98, 4.73], "O29": [4.01, 6.8, 3.72], "O30": [1.6, 4.91, 4.54], "O31": [1.08, 2.58, 1.64], "O32": [8.16, 2.4, 9.45], "O33": [10.43, 3.26, 4.6], "O34": [7.47, 1.26, 6.22], "O35": [4.3, 1.91, 1.58], "O36": [8.81, 4.68, 2.22], "O37": [8.95, 0.12, 3.73], "O38": [-1.6, 1.86, 7.68], "O39": [2.69, 11.01, 11.24], "O40": [9.75, 9.31, 2.16], "O41": [7.08, 6.46, 5.16], "O42": [8.62, 1.1, 1.15], "O43": [3.93, 11.09, 7.53], "O44": [9.85, 6.05, 4.87], "O45": [2.6, 3.55, 10.88], "O46": [1.91, 8.58, 10.61], "O47": [6.22, 7.1, 2.01], "O48": [0.29, 2.51, 9.98], "O49": [0.62, 5.16, 0.01], "O50": [7.99, 9.84, 0.37], "O51": [10.23, 3.5, 0.21], "O52": [2.38, 2.31, 4.07], "O53": [5.19, 2.52, 10.67], "O54": [3.86, 8.23, 8.31], "O55": [6.14, 9.72, 6.91], "O56": [5.38, 0.42, 4.87], "O57": [0.51, 10.89, 3.69], "O58": [8.76, 8.02, 7.04], "O59": [0.46, 11.06, 9.52], "O60": [2.68, 6.05, 7.46], "O61": [5.0, 9.24, 10.86], "O62": [0.21, 11.08, 0.99], "O63": [6.3, 0.81, 8.45], "Sr64": [5.18, 9.21, 3.76], "Sr65": [6.05, 3.64, 8.62], "Sr66": [1.92, 0.25, 5.49], "Sr67": [8.41, 7.09, 3.1], "Sr68": [1.54, 6.69, 1.9], "Sr69": [2.83, 1.34, 9.32], "Sr70": [2.33, 0.44, 1.95], "Sr71": [2.2, 6.3, 9.93], "Sr72": [10.47, 1.81, 2.69], "Sr73": [7.65, 3.33, 0.41], "Sr74": [10.14, 9.52, 5.13], "Sr75": [10.64, 9.05, 8.55], "Sr76": [5.95, 6.85, 10.92], "Sr77": [9.91, 0.92, 10.69], "Sr78": [8.11, 4.1, 5.07], "Sr79": [2.45, 3.83, 6.55], "Sr80": [1.92, 7.34, 5.42], "Sr81": [4.8, 2.63, 3.85], "Sr82": [10.02, 4.0, 8.96], "Sr83": [5.58, 0.08, 0.41], "Sr84": [6.84, 9.65, 9.26], "Ti85": [10.31, 6.44, 6.81], "Ti86": [1.03, 10.15, 11.15], "Ti87": [4.27, 9.33, 6.96], "Ti88": [4.43, 6.47, 7.77], "Ti89": [0.15, 9.56, 2.52], "Ti90": [4.87, 5.97, 2.19], "Ti91": [7.12, 8.12, 6.22], "Ti92": [3.61, 8.89, 0.33], "Ti93": [4.18, 3.4, 11.87], "Ti94": [9.34, 8.48, 0.13], "Ti95": [5.41, 0.78, 6.79], "Ti96": [8.18, 6.44, 8.71], "Ti97": [11.46, 0.96, 7.76], "Ti98": [0.76, 3.48, 11.42], "Ti99": [7.25, 0.69, 4.36], "Ti100": [10.25, 5.04, 1.25], "Ti101": [8.2, 1.19, 8.06], "Ti102": [8.43, 10.74, 2.06], "Ti103": [5.31, 6.03, 5.0], "Ti104": [1.8, 3.7, 3.04], "Ta105": [-0.35, 4.73, 4.76]}}, "gap_in_hse06_ev": 5.0, "gap_in_r2scan_ev": 3.65, "levels": [{"charges": "+1/0", "above_valence_edge_in_hse06_ev": 3.96, "below_conduction_edge_in_hse06_ev": 1.04, "above_valence_edge_in_r2scan_ev": 3.24, "notes_on_hse06": ["Here a carrier lies mainly on the film's atoms beyond the defect's first neighbours at charge 0, in a trap that the film has anyway or that the defect made."]}, {"charges": "0/−1", "above_valence_edge_in_hse06_ev": 4.45, "below_conduction_edge_in_hse06_ev": 0.55, "above_valence_edge_in_r2scan_ev": 3.62, "notes_on_hse06": ["Here a carrier lies mainly on the film's atoms beyond the defect's first neighbours at charge 0, in a trap that the film has anyway or that the defect made."]}], "vertical_levels": [{"from_charge": "−1", "to_charge": "0", "above_valence_edge_in_hse06_ev": 3.4, "below_conduction_edge_in_hse06_ev": 1.6}], "states_in_hse06": [{"charge": "+1", "unpaired_electrons": 0, "lowest_of_the_charges_tried_at_fermi_levels": "below 3.96 eV", "formation_energy_in_r2scan_ev": -1.25, "correction_included_in_hse06_ev": 0.2, "bonds_of_the_added_Ta": "O at 1.80, O at 1.86, O at 1.92, O at 1.98, O at 2.08 Å", "unpaired_electrons_tried_in_either_method": [0], "starts": {"HSE06": 1, "r²SCAN": 8}, "largest_force_ev_per_angstrom": 0.039}, {"charge": "0", "unpaired_electrons": 1, "carriers": "some trapped elsewhere in the film", "lowest_of_the_charges_tried_at_fermi_levels": "above 3.96 eV and below 4.45 eV", "formation_energy_in_r2scan_ev": 1.99, "bonds_of_the_added_Ta": "O at 1.81, O at 1.89, O at 1.96, O at 1.98, O at 2.02 Å", "atoms_with_most_spin": [{"atom": "Ti104", "spin": 0.67, "from_the_added_atom_angstrom": 2.9, "bonds": "O at 1.81, O at 1.91, O at 1.92, O at 2.00, O at 2.51 Å"}], "unpaired_electrons_tried_in_either_method": [1], "starts": {"HSE06": 1, "r²SCAN": 8}, "largest_force_ev_per_angstrom": 0.018, "relaxed_positions_of_atoms_that_moved_over_0.15_angstrom": {"O10": [11.44, 5.14, 2.6], "O22": [9.62, 6.85, 0.88], "O52": [2.46, 2.25, 4.18], "Ti104": [1.89, 3.58, 3.09]}}, {"charge": "−1", "unpaired_electrons": 0, "carriers": "on or beside the defect", "lowest_of_the_charges_tried_at_fermi_levels": "above 4.45 eV", "formation_energy_in_r2scan_ev": 5.61, "correction_included_in_hse06_ev": 0.02, "bonds_of_the_added_Ta": "O at 1.83, O at 1.98, O at 2.01, O at 2.01, O at 2.06 Å", "other_minima": [{"uncorrected_energy_over_this_in_hse06_ev": -0.3, "unpaired_electrons": 2, "carriers": "some trapped elsewhere in the film"}], "unpaired_electrons_tried_in_either_method": [0, 2], "starts": {"HSE06": 2, "r²SCAN": 11}, "largest_force_ev_per_angstrom": 0.042, "relaxed_positions_of_atoms_that_moved_over_0.15_angstrom": {"O10": [11.39, 5.22, 2.62], "O22": [9.57, 6.87, 0.89], "O33": [10.2, 3.14, 4.7], "O52": [2.45, 2.19, 4.16], "Sr68": [1.64, 6.65, 2.02], "Sr69": [2.72, 1.41, 9.43], "Ti104": [1.81, 3.56, 3.17], "Ta105": [-0.27, 4.53, 4.68]}}]}